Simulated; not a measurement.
{"formula": "UO2", "space_group": "Fm-3m", "property": "relaxed structure and ground state", "method": {"name": "PBEsol", "program": "VASP 6.6.1", "in_general": "The crystal is relaxed with density functional theory in VASP, a plane-wave PAW code, using PBEsol, a GGA functional, with spin. DFT starts from a learned potential's guess (PET-MAD or PET-OMat) where that lies near the starting structure, and from the starting structure too where the guess goes far. A few collinear magnetic orders are tried wherever a moment survives, and the relaxation keeps the starting symmetry unless such an order lowers it. All this is at 0 K, for perfectly ordered crystals, without zero-point energy, spin–orbit coupling, a Hubbard U or long-range dispersion forces. VASP gives the energies, forces and stresses, and our own optimiser moves the atoms and the cell, with the stress corrected for the finite cutoff.", "caveats": ["The moments on uranium are the spins alone, without the orbital moment, which opposes the spin and is usually as large or larger. The real moments on uranium, and their order, may be quite different, or they may vanish.", "The ground state's runs didn't search the filling of the open d or f shell, so a state of lower energy, perhaps with a gap, may have been missed."]}, "notes": ["The moments on uranium are the spins alone, without the orbital moment, which opposes the spin and is usually as large or larger. The real moments on uranium, and their order, may be quite different, or they may vanish.", "Uranium has no stable isotope, so this crystal is radioactive."], "caution": "Some of these results are doubtful; see the notes after them.", "structure": {"cell": {"a": 5.352}, "sites": [["U", "4a", 0, 0, 0], ["O", "8c", 0.25, 0.25, 0.25]], "relaxed_in": "PBEsol", "starting_structure": "a measured one from the Crystallography Open Database", "before_relaxation": {"space_group": "Fm-3m", "cell": {"a": 5.468}, "sites": [["U", "4a", 0, 0, 0], ["O", "8c", 0.25, 0.25, 0.25]]}}, "values": {"volume_Å3_per_atom": 12.77, "density_g_per_cm3": 11.7, "formation_energy_eV_per_atom": -3.281, "band_gap_eV": 0.0, "magnetic_order": "ferromagnetic", "net_spin_moment_μB_per_formula_unit": 2.0, "largest_atomic_spin_moment_μB": 1.64}, "measured": ["Measured at an unlisted temperature: a = 5.468 Å (Wyckoff, Crystal Structures, volume 1, 1963; COD 9009049). The relaxed volume is 6.2% smaller."], "notes_on_the_results": {"notes": ["Relaxed UO₂: space group Fm-3m, 3 atoms in the primitive cell, 12.77 Å³ per atom, 11.70 g/cm³", "Neighbours: U has 8 O at 2.32 Å [UO₈ cube]. O has 4 U at 2.32 Å. The shortest U–U distance is 3.78 Å.", "Formation energy: −3.281 eV per atom, from α-U (space group Cmcm) and O₂ molecules.", "Magnetism: ferromagnetic, with a net moment of 2.00 μB per formula unit (μ₀M = 0.608 T). The moments within atomic spheres, whose radii are about 0.4 of each atom's shortest bond and so grow with it, are U 1.64, O −0.03 μB.", "This is the lowest state found from 15 collinear starts. On the structure relaxed from parallel spins, rougher runs with fewer k-points give the states these energies in meV per U, by the share of U–U pairs that are opposed: parallel, 0; 1/4 at 3.78 Å and half at 5.35 Å, +43; 1/3 at 3.78 Å and 1/3 at 5.35 Å, +65; half at 3.78 Å and all at 5.35 Å (1.2 μB on U), +87. With each relaxed and with the full k-points, the best other state of short period lies 81 meV per U higher. An order that turns over less often, as with two layers up and two down, or unevenly, as with one spin in four, lies closer to parallel spins, at +42 meV per U with the full k-points, but isn't counted as the best other state. At least one more order whose period is longer than the shortest in its direction lies closer too, and isn't counted either. The list leaves out further states, from +128 up.", "The fillings of the 5f orbitals in these states weren't compared, so some of the difference between them may not be a coupling of the spins. A test from parallel spins can end in the filling that they have here, and so can't rule that out.", "Band gap (PBEsol): none, so it is a metal. The density of states at the Fermi level, averaged over about 0.1 eV, is 1.62 per eV per atom. Its spin polarisation is 100%, in favour of the majority spin. It is a half-metal: the minority spin has a gap of 3.95 eV, with the Fermi level 3.71 eV above the gap's lower edge. But PBEsol puts the filled 5f levels of uranium too high and the empty ones too low, which can close a gap, and makes what is said of the two spins unreliable. Such salts are usually insulators, so the real crystal may well have a gap."], "on_the_method": {"caveats": ["Band gap (PBEsol): none, so it is a metal. The density of states at the Fermi level, averaged over about 0.1 eV, is 1.62 per eV per atom. Its spin polarisation is 100%, in favour of the majority spin. It is a half-metal: the minority spin has a gap of 3.95 eV, with the Fermi level 3.71 eV above the gap's lower edge. But PBEsol puts the filled 5f levels of uranium too high and the empty ones too low, which can close a gap, and makes what is said of the two spins unreliable. Such salts are usually insulators, so the real crystal may well have a gap."]}}, "run_times": {"this_calculation": ["VASP, PBEsol single point, 21 runs: from 8 s (3 atoms, 7×7×7 k-mesh, light settings) to 2.5 min (12 atoms, 432 k-points, spin-polarised) on 16 vCPUs, summing to 11 min.", "The learned potential PET-OMat, finite-difference Hessian to precondition DFT's relaxation, 4 runs: from 9 s (3 atoms) to 11 s (6 atoms) on 4 vCPUs (AMD EPYC), summing to 41 s.", "VASP, PBEsol relaxation, 4 runs (spin-polarised, 3 steps): from 32 s (3 atoms, 8×8×8 k-mesh) to 3.4 min (12 atoms, 128 k-points) on 16 vCPUs (AMD EPYC), summing to 6.3 min.", "VASP, PBEsol single point with band energies (3 atoms, 14×14×14 k-mesh, bands at 119 k-points, spin-polarised): 41 s on 16 vCPUs (AMD EPYC).", "Together these used 4.9 vCPU-hours."]}}